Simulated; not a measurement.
{"formula": "TlPbFeBr5", "space_group": "C2/c", "property": "Bader charges", "method": {"name": "r²SCAN+U+rVV10 (U = 2.5 eV on Fe), with Bader's analysis of the density", "program": "our DFT code", "known_error": "In our tests on over 100 crystals, our DFT code's and VASP's mean charges of an element differed by 0.01 e in the median, and by about 0.3 e at most, in perchlorates, where our DFT code's match a calculation with all the electrons."}, "notes": ["A Bader charge is not an oxidation state: in a salt it's usually smaller, and in an alloy it also counts how the atoms share the space.", "Our own script averages the atoms' charges, and gives any maximum of the density on a bond between two like atoms of a non-metal or metalloid to those atoms.", "The values leave out spin–orbit coupling.", "The remaining notes are on the crystal's structure and ground state.", "In our tests on five chlorides and bromides, the gap in r²SCAN with a U was up to 1.5 eV too narrow.", "With spin–orbit coupling a gap in r²SCAN+U+rVV10 is usually too narrow, so it needn't be nearer the real one than the gap without.", "r²SCAN+U+rVV10 can choose the wrong magnetic order, or give one to a crystal that really has none."], "structure": {"cell": {"a": 9.289, "b": 12.932, "c": 10.151, "beta": 113.3}, "sites": [["Tl", "4e", 0, 0.3568, 0.25], ["Pb", "4a", 0, 0, 0], ["Fe", "4e", 0, 0.6802, 0.25], ["Br", "4e", 0, 0.1107, 0.25], ["Br", "8f", 0.1302, 0.2091, 0.6332], ["Br", "8f", 0.1662, 0.4309, 0.9515]], "relaxed_in": "r²SCAN+U+rVV10 (U = 2.5 eV on Fe)", "starting_structure": "a calculated one from the Alexandria database"}, "values": {"mean_charges_e": {"Tl": 0.73, "Pb": 1.21, "Fe": 1.21, "Br": -0.63}, "mean_basin_volumes_Å3": {"Tl": 34.2, "Pb": 25.5, "Fe": 14.9, "Br": 40.6}}, "ground_state": {"method": "r²SCAN+U+rVV10", "program": "our DFT code", "energy_above_hull_meV_per_atom": 88, "magnetic_order": "antiferromagnetic"}, "run_times": {"this_property": ["Our DFT code, r²SCAN+U+rVV10 single point with Bader charges (16 atoms, 84 k-points, spin-polarised): 2.5 min on 16 vCPUs (Intel Xeon)."]}}